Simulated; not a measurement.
{"fragment": "Ru(CH3CH(CH2)CH3)F4", "formula": "RuC4H9F4", "abbreviations": {"CH3CH(CH2)CH3": "isobutyl, C4H9"}, "face": "RuAl(110)", "about": "Part of a network of reactions for the thermal atomic layer deposition of RuAl on itself. The slab was cut from the crystal at rev-vdW-DF2's lattice (a = 2.993 Å), and is 6.3 Å thick, with its lowest 50% of atoms held and Al and Ru outermost. In rev-vdW-DF2 its surface energy is 42% above that of the lowest face that was tried, (100), at chemical potentials midway between those of the film's equilibria with its two neighbouring solids. In rev-vdW-DF2's tests of this slab with Cl, CO and an adatom, a finer k-mesh than the energies' moved an energy of adsorption by up to 0.007 eV (0.4%), a wider cell (where the site was the same) by 0.01 eV (0.6%), and more held layers by 0.05 eV (2.7%), where the percentages are of those energies' mean size. The clean slab has no moment in rev-vdW-DF2, but r²SCAN+rVV10 has a magnetic state that is 1 meV an atom lower, which isn't used.", "method": "Plane-wave PAW DFT. rev-vdW-DF2 made the structures and vibrations, from starts that learned potentials proposed, and r²SCAN+rVV10, optB88-vdW and RPBE are single points on those structures. optB88-vdW is close kin to rev-vdW-DF2, so their agreement shows little, and RPBE has no dispersion, so it binds large fragments too weakly. A star marks what is adsorbed. Each fragment is alone in its cell on a clean face, where a film that grows is crowded and rough. Energies are electronic, with no zero-point energy unless they say so. The slab is Al32Ru32, with its lowest 32 atoms held, in a cell of 1.01 nm² by 25 Å, with a dipole correction. Its k-mesh is 2×2 shifted for structures and 3×3 for energies, which are extrapolated from a Gaussian smearing of 0.2 eV. Each energy had a search for lower electronic states. rev-vdW-DF2's also tested for a magnet, and the other methods have spin only where it found one. Free molecules and solids were relaxed in rev-vdW-DF2 too, in cells and meshes of their own, and each method has one cutoff for them and the slab. Atoms count as bonded within 1.22 times the sum of their covalent radii plus 0.1 Å, and hollows of different stacking aren't told apart. Wavenumbers are with the slab held still, so by the reduced mass the stretch of a bond to one of its atoms is too low, by up to about half where that atom is much the lighter.", "search": "The learned potential PET-MAD relaxed 112 starts, which were made by docking it at random sites. It then tried 96 changes to the lowest. Another learned potential relaxed 144 more starts. DFT relaxed 5 of the proposed structures.", "known_errors": ["Against 9 binding energies of H, O and small molecules on Ru, Rh and Ir, derived from measurements, the mean absolute error was 0.33 eV (29% of the mean size) in rev-vdW-DF2, 0.49 (43%) in r²SCAN+rVV10, 0.33 (29%) in optB88-vdW and 0.29 (25%) in RPBE. In rev-vdW-DF2, all of them were too strong. RPBE's error is mostly that of NH₃ and two alkanes, which it binds too weakly or not at all. In rev-vdW-DF2, 7 differences between them of over 0.2 eV (0.61 on average) were 25% off, and 100% had the right sign. So rev-vdW-DF2 missed our pass mark (0.2 eV and 25%, with differences under 50% off and 85% right in sign). Trends between faces are barely tested. No measured case had a halogen, a precursor or a large ligand, or was on Mo or a compound.", "In all 26 whole reactions that were checked against tabulated enthalpies (of metal halides, carbonyls and RuO₄), all four methods put the way from the gaseous precursor to the film too far uphill, by a mean 1.6 to 1.9 eV a molecule (47% to 57% of the mean size). Their spread doesn't show this error, and how it's shared among the steps is unknown.", "A random 75 early fragments were searched again, about three times as hard and from another seed. In rev-vdW-DF2 that found a state over 0.1 eV lower (3% of a mean formation energy) in 6 of them, by at most 0.8 eV. The larger ones among them had had about 50 to 65 starts on PET-MAD, where later ones have 112."], "first_starts_that_became_something_else_on_PET-MAD": {"Ru(CH3CH(CH2)CH3)F3* + F*": 42, "Ru(CH3CH(CH)CH3)F3* + F* + H*": 7, "Ru(CH3CH(CH)CH3)F4* + H*": 1}, "formation_energy_eV": {"reaction": "Ru(solid) + 4 CH4(g) + 4 HF(g) → Ru(CH3CH(CH2)CH3)F4* + 5.5 H2(g)", "rev-vdW-DF2": 1.19, "r²SCAN+rVV10": 0.95, "optB88-vdW": 0.55, "RPBE": 3.39, "range": "2.84 eV, 187% of their mean size (0.64 eV without RPBE)", "signs": "agree"}, "in_rev-vdW-DF2": {"bonded": "Ru to 2 Al and 1 Ru; F to 1 Al (×4)", "bonds_to_the_slab_Å": {"Ru1–Ru(s)": [2.41], "Ru1–Al(s)": [3.13, 3.13], "F15–Al(s)": [1.86], "F16–Al(s)": [1.82], "F17–Al(s)": [1.82], "F18–Al(s)": [1.86]}, "own_bonds_Å": {"Ru1–C2": 2.08, "C2–C5": 1.51, "C5–C7": 1.53, "C5–C11": 1.53, "Ru1–F15": 2.1, "Ru1–F16": 2.16, "Ru1–F17": 2.16, "Ru1–F18": 2.09}, "bader_charge_e": -2.11, "bader_charges_e": {"Ru1": 1.07, "C2": -0.13, "C5": 0.04, "C7": 0.03, "C11": 0.03, "F15": -0.81, "F16": -0.82, "F17": -0.82, "F18": -0.81}, "work_function_eV": {"clean": 4.91, "with_it": 4.48}, "d_band_centre_of_the_bonded_atoms_when_clean_eV": -0.83, "largest_move_of_a_slab_atom_Å": 0.31, "poses_and_their_eV_above_it_on_the_structures_mesh": [["Ru to 2 Al and 1 Ru; F to 1 Al (×4)", 0.0], ["Ru to 2 Al and 2 Ru; C to 1 Ru; H to 1 Ru; F to 1 Al (×2); F to 1 Ru", 0.08], ["Ru to 2 Al and 2 Ru; F to 1 Al (×2); F to 1 Ru (×2)", 0.34]], "structure_Å": "Ru1 0.00 0.00 2.07; C2 0.48 0.69 3.97; H3 0.05 1.70 4.09; H4 1.58 0.70 4.08; C5 -0.24 -0.42 4.69; H6 -0.75 -1.07 3.93; C7 -1.38 0.11 5.57; H8 -1.95 -0.71 6.02; H9 -2.08 0.73 4.98; H10 -0.98 0.73 6.39; C11 0.72 -1.35 5.44; H12 1.22 -0.80 6.25; H13 0.18 -2.20 5.88; H14 1.49 -1.75 4.76; F15 0.56 -2.02 2.03; F16 -0.55 2.08 1.95; F17 2.15 0.17 1.95; F18 -2.09 -0.14 2.04; Al(s) -2.55 0.12 0.25; Al(s) 0.96 -2.36 0.25; Ru(s) 0.16 0.23 -0.33; Al(s) -0.77 2.68 0.24; Al(s) 2.79 0.17 0.24"}, "doubts": ["Some of these results are doubtful; see the notes after them."], "notes_on_the_results": {"doubts": ["In DFT 1 of its 5 starts didn't stay whole, and the lowest of those became Ru(CH3CH(CH2)CH3)F3* + F*, so this minimum may be a high and short-lived one, whose energy is no guide to how strongly the face binds it."]}, "run_times": ["a search for a fragment's poses with the learned potential PET-MAD (82 atoms): 922 s on 16 vCPUs (Intel Xeon).", "relaxations with a learned potential, and not DFT (82 atoms): 36 s on one shared H100.", "rev-vdW-DF2 relaxation of a slab, 6 runs (64 to 82 atoms): 22 to 698 s each on 16 vCPUs (AMD EPYC, Intel Xeon).", "rev-vdW-DF2 single point on a slab, with a search for lower electronic states, 4 runs (64 to 82 atoms): 15 to 997 s each on 16 vCPUs (AMD EPYC, Intel Xeon).", "r²SCAN+rVV10 single point on a slab, with a search for lower electronic states, 2 runs (64 to 82 atoms): 202 to 332 s each on 16 vCPUs (Intel Xeon).", "optB88-vdW single point on a slab, with a search for lower electronic states, 2 runs (64 to 82 atoms): 29 to 69 s each on 16 vCPUs (AMD EPYC, Intel Xeon).", "RPBE single point on a slab, with a search for lower electronic states, 2 runs (64 to 82 atoms): 24 to 31 s each on 16 vCPUs (AMD EPYC).", "rev-vdW-DF2 force constants of an adsorbate by finite differences in the DFT code, 3 runs (82 atoms): 649 to 789 s each on 16 vCPUs (Intel Xeon)."]}